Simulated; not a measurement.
{"formula": "Rb2UOS3", "space_group": "Immm", "property": "orbital make-up of the electronic states", "method": {"name": "r²SCAN+rVV10, with Löwdin's projections of the states", "program": "our DFT code", "known_error": "In our tests on 61 crystals, our DFT code and VASP agreed within 0.05 eV on a centre and 1 point on a share nine times in ten, but another choice of orbitals often changes a share by 10 to 60% of itself, and typically moves a centre by 0.1 eV, or by 0.3 for an early metal's d and 0.7 for a metal's p."}, "notes": ["Our DFT code projects the states on free atoms' orbitals, made orthogonal by Löwdin's method, and our own script averages over energy, so counts and shares are approximate.", "A shell's centre is the mean energy of the middle 80% of its filled states, over all its element's atoms, and its marks are the means around their 10% and 90% points. Its count includes its share of the bonds, so a formally empty shell has one too.", "What a shell has below the lowest energy that is counted, as in the 2s bands of N, O and F, is left out, so its count can be short.", "Energies are from the valence-band top, and states are counted down to −12 eV, or −17 for Rb 4p. A shell may have gaps between its marks, so its centre is a mean and needn't be a level. Weight in a distant band can pull a mark far out, and the centre too.", "In reality the 5f states of U are much changed by spin–orbit coupling and by correlation, which are left out, so their figures are only a rough guide.", "The shares of the highest filled and the lowest empty state are means over any states that are degenerate with them. Those within 0.3 eV can differ, since a flatter band nearby can outweigh that state.", "The rest of the states lies in shells that aren't named, such as most elements' outer s, or in no orbital, as between the atoms. Most metals' empty p shells aren't projected on, so their neighbours' counts and shares take in part of that weight.", "The d shell of U is wide enough to take in part of the neighbours' states, so its weight in the filled states can be too high.", "These states are calculated without spin–orbit coupling, which would split Rb 4p.", "The remaining notes are on the crystal's structure and ground state.", "With spin–orbit coupling a gap in r²SCAN+rVV10 is usually too narrow, so it needn't be nearer the real one than the gap without."], "caution": "The crystal's structure or ground state is in some doubt; see the notes after the results.", "values": {"filled_shells": {"Rb 4p": {"electrons_per_atom": 6.0, "centre_eV": -9.83, "lower_mark_eV": -10.2, "upper_mark_eV": -9.6}, "U 6d": {"electrons_per_atom": 2.5, "centre_eV": -4.15, "lower_mark_eV": -11.4, "upper_mark_eV": -1.2}, "U 5f": {"electrons_per_atom": 2.7, "centre_eV": -1.71, "lower_mark_eV": -3.8, "upper_mark_eV": -0.7}, "O 2p": {"electrons_per_atom": 4.4, "centre_eV": -3.8, "lower_mark_eV": -5.0, "upper_mark_eV": -2.0}, "S 3p": {"electrons_per_atom": 4.6, "centre_eV": -1.34, "lower_mark_eV": -2.7, "upper_mark_eV": -0.5}}, "shares_within_0.3_eV_of_the_valence_band_top_percent": {"S 3p": 94, "U 5f": 3, "the rest": 3}, "shares_within_0.3_eV_of_the_conduction_band_bottom_percent": {"U 5f": 96, "S 3p": 2, "the rest": 1}, "shares_of_the_highest_filled_state_percent": {"S 3p": 98, "O 2p": 1, "the rest": 2}, "shares_of_the_lowest_empty_state_percent": {"U 5f": 95, "S 3p": 1, "the rest": 4}}, "structure": {"cell": {"a": 4.182, "b": 5.269, "c": 16.97}, "sites": [["Rb", "4i", 0, 0, 0.3444], ["U", "2a", 0, 0, 0], ["O", "2b", 0, 0.5, 0.5], ["S", "2d", 0.5, 0, 0.5], ["S", "4i", 0, 0, 0.1462]], "relaxed_in": "r²SCAN+rVV10", "starting_structure": "a calculated one from the Alexandria database"}, "ground_state": {"method": "r²SCAN+rVV10", "program": "our DFT code", "energy_above_hull_meV_per_atom": 44, "magnetic_order": "none"}, "notes_on_the_results": {"notes": ["The highest energy at which Rb 4p holds most of the states is −9.31 eV, and the next band begins 3.45 eV above that.", "The remaining notes are on the crystal's structure and ground state.", "At its size, the gap in r²SCAN+rVV10 is typically 20 to 40% too narrow, by our tests, and can be under half the real one."]}, "run_times": {"this_property": ["Our DFT code, r²SCAN+rVV10 single point with density of states (7 atoms, 7×7×7 k-mesh, 14×14×14 k-mesh for the density of states): 40 s on 16 vCPUs (Intel Xeon)."]}}